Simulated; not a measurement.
{"formula": "V4CrGa", "space_group": "C2/m", "property": "electric field gradients and quadrupole couplings", "method": {"name": "r²SCAN", "program": "dft", "known_error": "In our tests on 74 crystals, none a known magnet or with a U, 83 quadrupole couplings lay typically 10% from the measured ones, but small ones can be far off, and in four salts with nearly degenerate d orbitals Fe's Mössbauer splittings were mostly 1.6 to 3 times too large."}, "notes": ["The gradients are for atoms at rest. Vzz is the tensor's principal value of largest size. A coupling is the size of eQVzz/h, for the isotope's tabulated quadrupole moment Q (Stone, IAEA, INDC(NDS)-0833, 2021). A site's number counts its element's sites in the structure's order.", "The gradients are those of the magnetic state, whose order, uneven filling of the orbitals or slight distortion can give a site a gradient or an asymmetry that the structure's symmetry forbids. Where it makes a site's atoms differ, the largest is given. An NQR line leaves out the hyperfine field of that order, which would split it.", "The remaining notes are on the crystal's structure and ground state.", "r²SCAN puts the magnetic metals Cr, Fe and Co too low in energy beside many of their compounds, so one that has been made can seem unstable, most of all where that element is among its competing phases.", "r²SCAN can give a metal moments that are too large, or that the real one lacks, and can choose the wrong order."], "caution": "Some of these results are doubtful; see the notes after them.", "structure": {"cell": {"a": 9.095, "b": 4.212, "c": 5.209, "beta": 125.79}, "sites": [["V", "4i", 0.325, 0, 0.4962], ["V", "4i", 0.3412, 0, 0.0225], ["Cr", "2a", 0, 0, 0], ["Ga", "2c", 0, 0, 0.5]], "relaxed_in": "r²SCAN", "starting_structure": "a calculated one from the Alexandria database"}, "values": {"sites": {"V1": {"Vzz_1e21_V_per_m2": -2.89, "asymmetry": 0.55, "isotope": "51V", "quadrupole_coupling_size_MHz": 3.64, "highest_NQR_line_MHz": 0.755}, "V2": {"Vzz_1e21_V_per_m2": 2.68, "asymmetry": 0.12, "isotope": "51V", "quadrupole_coupling_size_MHz": 3.36, "highest_NQR_line_MHz": 0.72}, "Cr": {"Vzz_1e21_V_per_m2": 3.11, "asymmetry": 0.36, "isotope": "53Cr", "quadrupole_coupling_size_MHz": 11.3, "highest_NQR_line_MHz": 5.76}, "Ga": {"Vzz_1e21_V_per_m2": 1.02, "asymmetry": 0.46, "Vzz_axis": "at 47° to its shortest bond (to Cr)", "isotope": "69Ga", "quadrupole_coupling_size_MHz": 4.2, "highest_NQR_line_MHz": 2.17}}}, "ground_state": {"method": "r²SCAN", "program": "dft", "energy_above_hull_meV_per_atom": 115, "magnetic_order": "antiferromagnetic"}, "notes_on_the_results": {"notes": ["By Löwdin's projections, Ga's p orbital along the axis of Vzz holds 0.97 electrons, and the two across it 0.99 each on average. These counts move charge from anions to cations, so they compare only between sites with like neighbours, and to about 0.03 electron. In our tests an imbalance of under 0.2 electron followed the gradient poorly.", "At V1, V2 and Cr, a coarser mesh of k-points may change the gradient by up to a quarter, or by 0.04 × 10²¹ V/m² where it is small."]}, "run_times": {"this_property": ["r²SCAN single point with electric field gradients, 2 runs (12 atoms, spin-polarised): 76 s (576 k-points) and 2.2 min (1,152 k-points) on 16 vCPUs (AMD EPYC).", "r²SCAN single point (12 atoms, 576 k-points, spin-polarised): 75 s on 16 vCPUs (AMD EPYC).", "Together these used 75 vCPU-minutes."]}}